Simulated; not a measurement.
{"formula": "NaCaLuH6", "space_group": "P-6", "property": "elastic stiffness", "method": {"name": "r²SCAN, from the stresses under strains of about 1% with the atoms relaxed, at 0 K", "program": "dft", "known_error": "In our tests of r²SCAN on semiconductors and insulators without moments, the bulk modulus was typically 6% from the measured one (167 crystals), and the shear modulus 4%, mostly too high (57)."}, "notes": ["The constants are the independent ones, in Voigt's notation, with x along a and y in the plane of a and b.", "The first three moduli are a polycrystal's, as Hill's means of Reuss's and Voigt's bounds, and they give the sound speeds and the Debye temperature. The hydrostatic bulk modulus is a single crystal's, in the limit of zero pressure. The minimum conductivity is Cahill's estimate of what vibrations alone would carry in the same solid fully disordered, at high temperature, and isn't the crystal's.", "An elastically stable crystal can still have unstable vibrations.", "The remaining notes are on the crystal's structure and ground state.", "The gap in r²SCAN is typically 20 to 30% too narrow, by our tests."], "values": {"bulk_modulus_GPa": 52.3, "shear_modulus_GPa": 40.7, "young_modulus_GPa": 96.9, "poisson_ratio": 0.19, "elastically_stable": true, "elastic_constants_GPa": {"C11": 98.2, "C12": 27.2, "C13": 21.6, "C33": 137, "C44": 41.2}, "density_g_per_cm3": 4.19, "hydrostatic_bulk_modulus_GPa": 51.9, "bulk_modulus_bounds_GPa": [51.9, 52.7], "shear_modulus_bounds_GPa": [40.2, 41.1], "universal_anisotropy_index": 0.13, "bulk_over_shear_modulus": 1.29, "young_moduli_along_x_y_z_GPa": [88.8, 88.8, 129], "linear_compressibilities_along_x_y_z_per_TPa": [7.1, 7.1, 5.06], "longitudinal_sound_speed_km_per_s": 5.04, "transverse_sound_speed_km_per_s": 3.12, "mean_sound_speed_km_per_s": 3.44, "debye_temperature_K": 464, "minimum_lattice_thermal_conductivity_W_per_m_K": 1.3}, "structure": {"cell": {"a": 5.748, "c": 3.382}, "sites": [["Na", "1a", 0, 0, 0], ["Ca", "1c", "1/3", "2/3", 0], ["Lu", "1f", "2/3", "1/3", 0.5], ["H", "3j", 0.4281, 0.1033, 0], ["H", "3k", 0.059, 0.6895, 0.5]], "relaxed_in": "r²SCAN", "starting_structure": "a calculated one, made by putting other elements into a structure from the Materials Project or the Crystallography Open Database and relaxing it with the learned potential PET-OMat"}, "ground_state": {"method": "r²SCAN", "program": "dft", "energy_above_hull_meV_per_atom": 0, "magnetic_order": "none"}, "run_times": {"this_property": ["r²SCAN relaxation in a fixed cell for the elastic constants, 3 runs (9 atoms, 225 k-points): from 10 s (1 step) to 17 s (3 steps) on 4 vCPUs (Intel Xeon), summing to 40 s.", "r²SCAN relaxation in a fixed cell for the elastic constants, 2 runs (9 atoms, 225 k-points, 4 steps): 19 to 23 s each on 16 vCPUs (Intel Xeon).", "Together these used 14 vCPU-minutes."]}}